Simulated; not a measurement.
{"material": "amorphous Al₅₀Ca₃₄B₁₆ oxynitride with 38% N", "nominal_atomic_percent": {"Al": 23.61, "B": 7.56, "Ca": 16.06, "N": 20.06, "O": 32.72}, "how_its_cells_were_made": "The learned potential PET-MAD-S 1.6 cooled 6 melts of about 100 atoms (starting temperature 3600 to 3900 K) at 99 to 110 K/ps, with its pressure corrected to DFT's, to 45% of their starting temperature, and then to 300 K in a few ps. VASP, in r²SCAN+rVV10 without spin, then relaxed each glass's atoms and volume at 0 K. Springs kept the hot anions from pairing. So fast a quench leaves more disorder than a real glass has, and the composition may really crystallise or unmix.", "caution": "Some of these results are doubtful; see the notes after them.", "cell": "Number 6 of 6. One cell's values scatter about the glass's.", "atoms_in_the_cell": {"Al": 23, "B": 7, "Ca": 16, "N": 20, "O": 31}, "structure": {"method": "A learned potential's quench, last relaxed in r²SCAN+rVV10 by our DFT code.", "cubic_cell_side_angstrom": 10.771, "positions_angstrom": {"Al": [[8.43, 3.63, 2.33], [7.05, 6.02, 3.55], [10.76, 8.11, 0.26], [6.57, 5.62, 0.51], [6.79, 1.93, 7.94], [5.68, 10.68, 6.02], [1.96, 9.43, 2.21], [7.34, 0.58, 2.11], [5.04, 10.62, 8.97], [0.63, 0.17, 4.86], [7.01, 8.35, 7.48], [0.35, 0.12, 10.36], [2.89, 0.78, 0.52], [4.58, 6.93, 2.2], [5.08, 5.95, 6.37], [8.05, 10.29, 10.02], [10.6, 3.4, 4.55], [6.73, 5.13, 8.76], [6.05, 7.55, 9.64], [10.27, 6.4, 3.37], [5.52, 8.39, 4.76], [5.68, 3.31, 5.79], [9.09, 7.22, 9.26]], "B": [[9.91, 3.57, 7.66], [2.09, 2.85, 0.1], [5.08, 0.05, 3.52], [3.18, 0.0, 6.73], [2.98, 3.82, 6.56], [5.1, 4.59, 3.92], [0.6, 6.83, 5.85]], "Ca": [[0.84, 1.67, 7.53], [10.46, 1.21, 2.05], [2.4, 5.57, 4.02], [5.36, 3.06, 1.69], [7.97, 8.04, 1.44], [4.05, 3.42, 9.16], [8.76, 2.52, 10.28], [2.59, 8.7, 5.09], [8.63, 1.39, 5.21], [10.76, 5.02, 0.31], [0.07, 8.9, 7.66], [8.48, 5.02, 5.99], [8.84, 8.99, 4.77], [1.07, 5.43, 8.21], [4.93, 9.56, 1.16], [2.85, 1.83, 4.04]], "N": [[6.39, 1.61, 6.14], [6.17, 5.09, 4.93], [5.98, 6.65, 7.84], [6.76, 9.14, 5.87], [1.31, 1.65, 0.06], [4.43, 5.26, 2.89], [4.64, 10.04, 4.5], [2.13, 0.26, 5.99], [5.56, 0.77, 2.55], [0.09, 6.95, 9.63], [4.35, 4.27, 6.77], [0.95, 9.56, 0.72], [9.98, 3.98, 8.9], [7.36, 5.11, 2.03], [5.47, 7.19, 0.6], [6.44, 9.29, 9.07], [0.49, 1.79, 4.1], [4.32, 10.39, 7.29], [9.97, 3.14, 6.38], [7.63, 6.33, 9.92]], "O": [[10.23, 7.11, 1.75], [0.65, 7.22, 4.5], [3.91, 10.54, 10.3], [8.79, 3.46, 4.06], [9.44, 0.48, 0.08], [8.64, 6.71, 4.06], [2.28, 3.41, 7.67], [7.96, 0.93, 8.79], [4.91, 3.2, 4.12], [8.5, 10.76, 3.29], [8.71, 7.88, 7.65], [5.87, 4.38, 10.2], [3.21, 8.06, 2.51], [0.29, 4.84, 3.55], [9.07, 8.73, 10.34], [9.83, 3.36, 1.35], [3.47, 2.51, 0.55], [4.33, 7.23, 5.39], [1.95, 4.12, 10.43], [6.11, 7.6, 3.25], [10.09, 10.38, 5.89], [5.39, 1.6, 8.94], [1.57, 7.37, 6.66], [7.14, 10.13, 0.84], [7.53, 2.26, 1.61], [10.48, 5.95, 6.31], [1.09, 9.71, 3.7], [2.97, 0.12, 2.13], [7.07, 3.75, 7.7], [2.36, 3.79, 5.32], [0.51, 10.66, 8.69]]}}, "density": {"method": "The volume that VASP's r²SCAN+rVV10 gave after the learned potential's quench.", "known_error": "It was 4% from the measured density (root mean square) in 45 oxide glasses and dense films.", "g_per_cm3": 2.81}, "thermal_conductivity": {"method": "Calculated by the harmonic theory of Allen and Feldman, in r²SCAN+rVV10 without spin, by our plane-wave PAW DFT code. That relaxed the cell's atoms again at its volume, to 0.003 eV/Å, and found its force constants by perturbation theory, at 500 eV and Γ. They were interpolated to 4×4×4 wavevectors, with the long-ranged forces of the Born charges. A mode's diffusivity sums its couplings to the others by the heat flux, and we gave that sum's delta function a Gaussian's standard deviation of 1.4 meV, which is four spacings of the lower half of the modes. The modes have Bose–Einstein statistics, and the structure is frozen at every temperature. Anharmonicity, the long free paths of sound waves, any electrons' heat and a film's interfaces are left out.", "known_error": "It usually reads low, and it failed its check on films. For about 55 bulk oxide glasses at room temperature, it gave a median 0.8 of the measured value, and 0.65 to 1.1 for eight in ten. About a quarter of those were measured as diffusivities, which we multiplied by our own heat capacities. For 19 oxide and nitride films the median was 0.8 too, but that range was 0.5 to 1.6, and it predicted the changes between one laboratory's films no better than assuming none. In–Zn and In–Ga–Zn oxides read 0.45 to 0.75, and no oxide of Hf or Zr could be checked. Other temperatures are nearly unchecked, and the cold values can be much lower still, as Si₃N₄'s was at 100 K.", "at_300_k_w_per_m_k": 0.975, "along_x_y_and_z_at_300_k_w_per_m_k": [0.851, 1.06, 1.01], "by_temperature_w_per_m_k": {"100 K": 0.48, "150 K": 0.681, "200 K": 0.816, "250 K": 0.909, "300 K": 0.975, "400 K": 1.06, "500 K": 1.1, "600 K": 1.13}}, "dielectric_response": {"method": "Perturbation theory in r²SCAN+rVV10 by our DFT code, on a shifted 2×2×2 mesh, with the ions' part from the harmonic modes at Γ. One soft mode can dominate that part in a cell.", "known_error": "These weren't themselves checked against measurements. In 356 oxide cells both constants were a median 2% above those of a method in VASP, whose static constant erred by about 25% against measured oxides. That one was 1.6 to 1.8 times too high for five of nine films with much La or Zr, and only 0.4 to 0.6 of the four highest measured constants, those of Nb₂O₅, SrTa₂O₆, LaLuO₃ and a bismuth borate.", "electronic_dielectric_constant": 3.34, "static_dielectric_constant": 11.0, "mean_born_charges_e": {"Al": 2.51, "B": 1.59, "Ca": 2.37, "N": -2.25, "O": -2.0}}, "notes_on_the_results": {"caution": ["In this cell, as last relaxed in r²SCAN+rVV10 by our DFT code, boron has only two neighbours within 2 Å at 3 of 7 sites. The learned potential's fast quench often leaves such atoms, which a real glass needn't have. In r²SCAN+rVV10, cells with them typically have a harmonic mode at 1,800 to 2,100 cm⁻¹, which cells without them lack."]}, "run_times": ["r²SCAN+rVV10 relaxation, perturbation theory with a field and Allen–Feldman sums in our DFT code (97 atoms): 268 s on 16 vCPUs (AMD EPYC)."]}